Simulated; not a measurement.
{"material": "amorphous SiO₂/largely crystalline HfO₂ with an oxide layer of La, at 3.6×10¹⁴ cations/cm²", "family": "thinner and thicker dipole layers between amorphous silica and largely crystalline hafnia", "design": {"dopant": "La", "codopant": null, "share": 50, "cations": 4}, "added_cations_1e14_per_cm2": {"La": 3.63}, "method": "Learned potentials made this structure. NEP89 quenched the two films, and PET-MAD relaxed them, and then, with every mass set to 25 u, melted the middle of the stack at 5000 K, held it at 3200 K for 4.5 ps, cooled it to 1400 K in 9 ps and then to 100 K, and relaxed it. r²SCAN at 500 eV (PAW, Γ point, dipole correction) then relaxed it for up to 12 steps, towards 0.12 eV/Å. Atoms tagged 0 stayed where the potentials put them, and those tagged 2 moved as one body. The undoped stacks' and crystalline oxides' values were calculated beforehand in the DFT code, with the same PAW files. A threshold shift is the vacuum step of a blank, which is the same stack with a layer of HfO₂, less this stack's. The blank's layer has as many cations as this one. What HSE06 adds to the blank is taken from a blank with eight. No cell was tested for whether bonds still join the silica to the hafnia.", "check_against_measurements": "At this dose the method failed its check. With La, Al and Y, mean shifts from the blank were 0.165 V off, where predicting no shift gives 0.166, though the three came out in the measured order. From the stack with no layer, which wasn't the check's zero, they were 0.05 V off. The measured values were interpolated or scaled from other doses, and the other elements and quantities are unchecked at this one. Measured with La alone, in other stacks: −55 mV for each 10¹⁴/cm² (Suarez-Segovia et al., IEEE Electron Device Letters), and −0.35 V from a cap of unknown dose (Sato et al., VLSI Symposium 2008).", "limits": "There is no silicon channel, gate metal or fixed charge, and the layer was put at the interface by hand. The potentials have no explicit long-range electrostatics. PET-MAD's energies favour large dipoles more than r²SCAN's do, so it probably exaggerates differences between layers. The slab's free faces can set its gap. The melt's height is fixed by an assumed volume for each oxide, which the added thickness mostly repeats.", "note": "This is one small glass. Its step scatters from glass to glass by 0.6 to 1.2 V, depending on the layer, so only the mean of many is a prediction. A state's shares are as the DFT code divides it among the atoms, and another division would give other shares.", "zero_of_the_shifts": "The blank only adds HfO₂ to HfO₂, which should shift nothing, yet its vacuum step lies 0.21 ± 0.05 V from that of the stack with no layer, for an unknown cause. So the zero of these shifts is unsure by about that much, and those from the blank were mostly more negative than the measured ones.", "threshold_shift_of_all_cells_V": {"mean": -0.358, "standard_error": 0.069, "cells": 128, "mean_from_the_stack_with_no_layer": -0.145}, "r2SCAN": {"vacuum_step_hafnia_less_silica_eV": -1.599, "slab_gap_eV": 4.302, "highest_filled_state_shares": {"O": 0.94, "Si": 0.0, "Hf": 0.06, "La": 0.0}, "lowest_empty_state_shares": {"O": 0.43, "Si": 0.0, "Hf": 0.52, "La": 0.05}, "threshold_shift_V": -0.279, "largest_force_left_eV_per_angstrom": 0.11, "dopants": {"La": {"effective_coordination_number": 4.24, "oxygen_bond_angstrom": 2.355, "share_of_its_oxygens_on_Si": 0.64, "share_of_its_oxygens_on_Hf": 0.5}}, "Si_O_Si_bridges": 43, "oxygens_on_one_Si": 10, "O_O_bonds": 0}, "structure_from_the_learned_potentials": {"cell_angstrom": [10.5, 10.5, 28.0], "elements": "O Si Si O O Si Si O O Si O O O O O O Si Si O O O O O Si O O O O O Si O O Si Si Si O O O O O Si O Si O O Si O Si O O O O O O Si Si Si O Si O Si O O O O O Si Si Si O O O O O Hf O O O O O Hf O Hf O Hf O O O O Hf O O O O O Hf O Hf Hf O Hf O O Hf Hf O O O O Hf O O Hf O O Hf Hf O Hf Hf O Hf Hf O O O Hf O O O O Hf O Hf O O Hf Hf O O O O O O O O O La La O O La O La", "tags": "1000100101101101111100110000111110100111001011001001100111001011001001112222122121212212112222211222212112121122122112121111112121122112221111111111111111", "positions_angstrom": [[9.656, 10.202, 12.286], [0.858, 0.258, 6.518], [0.683, 7.931, 6.17], [0.767, 7.976, 7.8], [7.096, 2.036, 13.005], [5.648, 7.048, 6.425], [1.409, 3.101, 6.583], [7.83, 6.4, 13.839], [6.904, 7.275, 5.372], [3.744, 0.792, 10.987], [2.418, 0.869, 11.99], [8.52, 2.298, 8.046], [4.966, 1.55, 11.686], [6.73, 10.128, 11.933], [2.857, 6.079, 7.89], [4.194, 9.771, 10.701], [0.785, 6.443, 11.726], [6.562, 1.222, 11.758], [9.888, 5.641, 11.555], [3.966, 7.07, 10.091], [10.346, 3.455, 6.325], [1.143, 9.414, 5.636], [1.577, 3.089, 10.86], [9.678, 9.027, 11.215], [4.306, 6.373, 5.769], [8.108, 4.556, 6.824], [7.948, 8.412, 7.457], [8.141, 2.042, 5.572], [8.312, 8.198, 11.067], [7.889, 2.769, 9.464], [8.879, 3.666, 14.302], [1.65, 6.082, 10.401], [6.742, 6.274, 12.657], [8.178, 8.204, 5.836], [6.806, 8.791, 11.052], [1.36, 10.481, 8.041], [1.685, 6.778, 5.642], [3.372, 1.638, 9.649], [6.464, 9.161, 9.492], [2.992, 8.16, 12.367], [8.206, 0.493, 6.126], [6.148, 6.028, 7.573], [10.203, 2.757, 14.422], [6.993, 0.261, 7.221], [1.342, 6.076, 13.195], [3.314, 8.401, 10.826], [1.627, 2.932, 8.17], [8.802, 3.104, 6.649], [10.059, 9.493, 9.712], [5.395, 8.51, 7.154], [6.852, 3.969, 9.075], [8.993, 3.554, 10.364], [5.492, 5.453, 13.32], [9.749, 0.4, 6.64], [2.838, 5.842, 6.296], [2.51, 3.006, 9.526], [8.677, 5.133, 10.627], [7.33, 5.3, 11.495], [6.639, 9.308, 7.889], [1.596, 1.596, 5.95], [1.79, 2.388, 12.297], [2.412, 4.269, 6.01], [6.06, 7.614, 11.929], [7.222, 1.586, 10.302], [9.667, 7.594, 5.647], [8.064, 9.692, 5.131], [3.0, 5.901, 9.487], [0.899, 9.18, 8.891], [7.376, 5.182, 8.141], [8.461, 5.882, 9.167], [0.355, 2.145, 13.006], [3.447, 4.34, 9.614], [4.663, 6.56, 21.057], [4.333, 8.309, 22.868], [3.184, 10.06, 22.442], [7.142, 4.81, 22.822], [1.57, 2.521, 16.96], [9.586, 8.312, 22.865], [7.184, 10.063, 20.863], [6.278, 3.19, 17.029], [0.52, 1.31, 21.336], [8.387, 5.025, 18.636], [5.777, 4.809, 21.344], [5.722, 6.542, 17.317], [3.187, 3.059, 22.44], [1.889, 4.815, 22.818], [0.3, 8.008, 11.844], [7.19, 6.554, 20.861], [6.172, 1.305, 19.098], [7.488, 10.121, 18.678], [4.66, 3.06, 21.049], [4.659, 10.062, 21.058], [9.912, 6.563, 21.053], [1.888, 1.31, 22.808], [9.585, 4.815, 22.869], [2.04, 9.878, 18.746], [3.058, 8.02, 18.47], [8.44, 6.56, 22.445], [5.775, 1.312, 21.347], [9.583, 1.306, 22.864], [8.439, 3.061, 22.451], [0.8, 3.859, 14.933], [1.935, 3.064, 20.856], [2.042, 3.225, 18.753], [4.829, 4.672, 17.582], [7.19, 3.06, 20.864], [3.737, 10.418, 17.9], [9.911, 3.064, 21.06], [1.026, 1.306, 19.142], [10.127, 1.371, 17.39], [9.905, 10.06, 21.047], [7.144, 8.309, 22.814], [2.758, 3.132, 15.331], [1.935, 10.057, 20.855], [1.939, 6.559, 20.856], [7.716, 3.13, 18.632], [7.21, 6.554, 18.791], [4.329, 1.314, 22.868], [4.744, 8.49, 17.4], [3.187, 6.559, 22.443], [3.951, 4.655, 15.659], [5.048, 1.339, 17.324], [1.584, 6.514, 18.657], [3.949, 2.818, 18.248], [2.995, 5.135, 18.227], [4.297, 1.857, 15.532], [0.526, 4.814, 21.341], [0.605, 8.362, 19.16], [1.892, 8.312, 22.812], [0.736, 4.733, 19.25], [8.414, 8.082, 18.272], [8.438, 10.059, 22.444], [7.141, 1.314, 22.823], [10.044, 8.542, 17.095], [6.012, 8.412, 19.219], [4.332, 4.806, 22.863], [0.524, 8.313, 21.337], [5.773, 8.311, 21.344], [10.053, 8.354, 15.107], [9.061, 2.97, 17.151], [5.918, 4.777, 19.263], [8.889, 10.255, 17.139], [10.208, 1.346, 15.245], [6.144, 10.063, 17.101], [8.72, 1.32, 19.034], [4.001, 8.137, 15.648], [2.033, 8.802, 9.932], [6.546, 3.56, 14.429], [0.598, 9.967, 13.87], [0.973, 10.004, 17.063], [0.485, 6.683, 17.013], [3.628, 6.678, 14.012], [2.812, 3.09, 13.322], [9.928, 5.913, 14.706]]}, "structure_after_r2SCAN": {"cell_angstrom": [10.5, 10.5, 28.0], "elements": "O Si Si O O Si Si O O Si O O O O O O Si Si O O O O O Si O O O O O Si O O Si Si Si O O O O O Si O Si O O Si O Si O O O O O O Si Si Si O Si O Si O O O O O Si Si Si O O O O O Hf O O O O O Hf O Hf O Hf O O O O Hf O O O O O Hf O Hf Hf O Hf O O Hf Hf O O O O Hf O O Hf O O Hf Hf O Hf Hf O Hf Hf O O O Hf O O O O Hf O Hf O O Hf Hf O O O O O O O O O La La O O La O La", "tags": "1000100101101101111100110000111110100111001011001001100111001011001001112222122121212212112222211222212112121122122112121111112121122112221111111111111111", "positions_angstrom": [[9.631, 10.233, 12.218], [0.858, 0.258, 6.518], [0.683, 7.931, 6.17], [0.767, 7.976, 7.8], [7.183, 1.968, 12.987], [5.648, 7.048, 6.425], [1.409, 3.101, 6.583], [7.892, 6.59, 13.787], [6.904, 7.275, 5.372], [3.772, 0.844, 10.957], [2.418, 0.922, 11.924], [8.52, 2.298, 8.046], [4.996, 1.56, 11.708], [6.718, 10.099, 11.923], [2.857, 6.079, 7.89], [4.204, 9.832, 10.617], [0.813, 6.474, 11.698], [6.589, 1.194, 11.746], [9.932, 5.641, 11.541], [3.986, 7.117, 10.068], [10.346, 3.455, 6.325], [1.143, 9.414, 5.636], [1.576, 3.138, 10.791], [9.669, 9.03, 11.184], [4.306, 6.373, 5.769], [8.108, 4.556, 6.824], [7.948, 8.412, 7.457], [8.141, 2.042, 5.572], [8.314, 8.181, 11.046], [7.892, 2.769, 9.463], [8.857, 3.767, 14.202], [1.673, 6.111, 10.378], [6.802, 6.312, 12.644], [8.178, 8.204, 5.836], [6.811, 8.775, 11.034], [1.36, 10.481, 8.041], [1.685, 6.778, 5.642], [3.441, 1.706, 9.624], [6.463, 9.154, 9.485], [3.017, 8.272, 12.329], [8.206, 0.493, 6.126], [6.148, 6.028, 7.573], [10.178, 2.859, 14.307], [6.993, 0.261, 7.221], [1.41, 6.142, 13.156], [3.338, 8.464, 10.784], [1.627, 2.932, 8.17], [8.802, 3.104, 6.649], [10.047, 9.491, 9.685], [5.395, 8.51, 7.154], [6.852, 3.969, 9.075], [8.999, 3.548, 10.362], [5.582, 5.476, 13.34], [9.749, 0.4, 6.64], [2.838, 5.842, 6.296], [2.549, 3.051, 9.492], [8.712, 5.13, 10.622], [7.378, 5.3, 11.513], [6.639, 9.308, 7.889], [1.596, 1.596, 5.95], [1.777, 2.436, 12.217], [2.412, 4.269, 6.01], [6.051, 7.599, 11.895], [7.225, 1.574, 10.286], [9.667, 7.594, 5.647], [8.064, 9.692, 5.131], [3.028, 5.934, 9.48], [0.899, 9.18, 8.891], [7.376, 5.182, 8.141], [8.469, 5.875, 9.165], [0.33, 2.216, 12.909], [3.49, 4.378, 9.61], [4.686, 6.701, 20.946], [4.356, 8.451, 22.757], [3.208, 10.201, 22.331], [7.165, 4.951, 22.71], [1.556, 2.663, 16.868], [9.609, 8.454, 22.754], [7.208, 10.205, 20.751], [6.263, 3.316, 16.918], [0.544, 1.451, 21.224], [8.382, 5.165, 18.53], [5.801, 4.95, 21.232], [5.712, 6.677, 17.212], [3.211, 3.201, 22.328], [1.913, 4.957, 22.707], [0.299, 8.026, 11.81], [7.214, 6.695, 20.749], [6.171, 1.45, 18.997], [7.488, 10.25, 18.561], [4.684, 3.201, 20.938], [4.682, 10.204, 20.946], [9.935, 6.705, 20.941], [1.911, 1.451, 22.697], [9.608, 4.957, 22.757], [2.04, 10.019, 18.631], [3.056, 8.165, 18.352], [8.464, 6.702, 22.334], [5.799, 1.454, 21.236], [9.606, 1.447, 22.752], [8.462, 3.202, 22.339], [0.787, 3.94, 14.818], [1.958, 3.205, 20.744], [2.053, 3.37, 18.649], [4.822, 4.812, 17.464], [7.214, 3.202, 20.753], [3.736, 10.557, 17.801], [9.934, 3.205, 20.949], [1.029, 1.447, 19.042], [10.115, 1.513, 17.305], [9.928, 10.202, 20.936], [7.167, 8.451, 22.703], [2.74, 3.242, 15.237], [1.958, 10.198, 20.744], [1.963, 6.701, 20.744], [7.703, 3.267, 18.526], [7.202, 6.686, 18.676], [4.353, 1.456, 22.757], [4.747, 8.635, 17.298], [3.21, 6.7, 22.332], [3.918, 4.773, 15.562], [5.039, 1.47, 17.231], [1.596, 6.649, 18.552], [3.947, 2.96, 18.152], [3.003, 5.276, 18.129], [4.283, 1.966, 15.434], [0.549, 4.956, 21.23], [0.611, 8.501, 19.052], [1.915, 8.453, 22.701], [0.748, 4.876, 19.147], [8.412, 8.209, 18.171], [8.462, 10.201, 22.333], [7.164, 1.456, 22.712], [10.052, 8.67, 17.011], [6.018, 8.552, 19.113], [4.355, 4.947, 22.752], [0.548, 8.455, 21.226], [5.796, 8.453, 21.232], [10.084, 8.459, 15.036], [9.039, 3.105, 17.049], [5.92, 4.91, 19.149], [8.898, 10.382, 17.051], [10.188, 1.47, 15.164], [6.148, 10.211, 16.993], [8.717, 1.459, 18.938], [4.013, 8.288, 15.555], [2.029, 8.815, 9.928], [6.52, 3.509, 14.347], [0.58, 10.094, 13.807], [0.973, 10.143, 16.955], [0.486, 6.8, 16.921], [3.716, 6.802, 13.919], [2.792, 3.14, 13.243], [9.952, 6.014, 14.627]]}, "run_times": ["melt and quench of 2 cells with the learned potential PET-MAD, 64 runs (154 atoms): 1,943 to 4,357 s each on 4 vCPUs (AMD EPYC, Intel Xeon).", "r²SCAN relaxation, 128 runs (154 atoms): 103 to 865 s each on 16 vCPUs (AMD EPYC, Intel Xeon).", "HSE06 single point, 4 runs (154 atoms): 361 to 417 s each on 16 vCPUs (AMD EPYC)."]}